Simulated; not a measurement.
{"property": "core-level binding energies and their shifts (XPS)", "surface": "bare monoclinic HfO₂(-111)", "species": "C4F6 (hexafluorobutadiene), adsorbed whole. 1 of its C is bonded to 1 Hf of the surface; 1 of its C is bonded to 1 O of the surface; 1 of its F is bonded to 1 Hf of the surface.", "structure_from": "r²SCAN+rVV10 in our DFT code relaxed it, after a search with a learned potential. It's the lowest structure found in which the adsorbate stays whole, but the search also met a lower product of a reaction. In that functional it lies at -2.05 eV from the clean slab and the free adsorbate.", "series": ["Core levels after adsorption of the fluorocarbons on bare monoclinic HfO₂(-111), changing the carbon frame", "Core levels after adsorption of C4F6 on bare oxides, changing the oxide", "Core levels after adsorption of C4F6 on monoclinic HfO₂(-111), changing how the surface is ended"], "slab": "The slab was cut from the bulk crystal, with 3 trilayers, of which the lowest is held. Its back is bare and relaxed. Here its cell has 72 O, 36 Hf, 6 F and 4 C in all, on 1.31 nm², which makes 0.76 of the added species per nm².", "definition": "A binding energy is the energy that takes one electron out of that atom's core shell, with the other electrons relaxed and the nuclei held, as in the main line of an X-ray photoelectron spectrum (XPS). It counts from the clean face's vacuum level, with the substrate's own lines held where they are on the clean face, as spectra are aligned in practice. A measured spectrum counts from the sample's Fermi level, and so lies several eV lower, so it's the distances between the lines here, the substrate's included, that compare with one. A shift is this line less the other, so that a positive one is a higher binding energy. Its initial-state part is the change in the depth of the shell's Kohn–Sham level without a hole, and its final-state part is the rest, which is negative where the hole is better screened. Satellites, multiplets and vibrations are left out.", "method": "Plane-wave PAW DFT in VASP 6.6.1, in r²SCAN, HSE06 and PBEsol, all on that one structure, with a cutoff of 450 eV, real-space projectors, Gaussian smearing of 0.05 eV, the Γ point, and the Coulomb kernel cut off across the vacuum. The PAW files are O, Hf_sv_GW, F and C. Each energy is the difference of two self-consistent total energies, with and without the hole (ΔSCF). The hole is spherical and has no spin, and the rest of the core is frozen. The runs have no spin. The electron leaves the slab. Our own classical correction turns the thin slab, with a hole in every cell, into a thick solid with one hole. It treats the hole as a charge in a layered dielectric (after Komsa and Pasquarello, Phys. Rev. Lett. 110, 095505, 2013), whose permittivity is the slab's own answer to a field in r²SCAN. With a hole the bands' fillings are held, with few or no empty bands, so VASP's warnings of too few bands and of their order are expected. The energy is minimised until a step gains under 3 meV, or for at most 16 steps (twice, if those still gain over 30), in PBEsol from the ground state's orbitals, and then in each other functional from the last one's. That aims at the state which grows out of the ground state, though where the hole pulls an empty level down, electrons can drift into it. Charges are Bader's, from critic2, and count the hole's own. They're only a rough guide to a shift, since a hole makes its atom's basin swell, and the border between two atoms of one element moves easily. So a species' gain of Bader electrons overstates what the hole draws from the slab, most of all where its atom is bonded to the surface. A bond here is a distance within about 0.4 Å of the sum of two covalent radii.", "scale": "The calculation gives only differences, so each functional is made to match one measured line of each element, which no shift depends on: F 1s at 694.31 eV in HF gas (as given by Beach, 1985); C 1s at 290.84 eV in CH4 gas (as given by Wang and Chong, 2025); Hf 4f7/2 at 14.2 eV from the Fermi level in hafnium (as given by the X-Ray Data Booklet), with HSE06 made to match r²SCAN on HfCl4 gas instead; O 1s at 539.9 eV in H2O gas (as given by Ozaki et al., 2016). ", "known_errors": "Our lab check was on OH, water and small molecules on oxides, half of them on TiO₂. r²SCAN missed 14 measured shifts between two lines of one element in one sample by 0.30 eV on average, or 11% of their mean size (HSE06 by 0.31 eV and PBEsol by 0.29 eV), and by 1.1 at most, and had the right sign in 14 of the 14 of 0.2 eV or more. It missed 4 distances between lines of unlike elements by 0.34 eV on average, or 0.16% (HSE06 by 0.26 eV and PBEsol by 0.53 eV), and by 0.5 at most. That met our own marks. It had no case like this one, with such a species on this sort of substrate, so these values' errors may be larger. A transition metal's own line in a compound is less sure: r²SCAN missed 6 measured shifts of Ti, Cr, Fe and Co between gases by 0.45 eV on average, or 18% (HSE06 by 0.30 eV). The scale of Hf is set in a metallic crystal, and carries over to other materials less well. On such scales r²SCAN's binding energies of gases were off from measurements by -0.1 to +0.1 eV for Sn, -1.2 to -0.3 eV for Ti, -1.1 to -0.3 eV for Cr, +0.3 to +0.4 eV for Fe and +0.2 to +0.9 eV for Co (at most 0.3%), and no other element was tested. A distance between such a line and another element's has that error too, and shifts between like compounds should be surer. On the molecules by which we chose the PAW files, r²SCAN's shifts differed on average from those of all-electron PySCF, whose whole core relaxes, by 0.03 eV for F (3%; 8 molecules; 0.01 eV in the final-state part alone), 0.05 eV for C (1%; 10 molecules; 0.03 eV in the final-state part alone), 0.04 eV for Hf (2%; 3 molecules; 0.25 eV in the final-state part alone) and 0.03 eV for O (2%; 8 molecules; 0.05 eV in the final-state part alone). In tests on a few insulators and semiconductors, a line moved by 0.03 eV on average and 0.16 at most with the holes twice as far apart, at the same coverage (21 holes, in PBEsol); by 0.03 eV on average and 0.10 at most with a thicker slab (9 holes, in PBEsol); by 0.01 eV on average and 0.08 at most with a finer k-mesh (15 holes, in PBEsol); by 0.03 eV on average and 0.13 at most with a cutoff of 600 eV and exact projectors (9 holes, in r²SCAN). Between our thin slabs of one compound, the distance of the substrate's own lines from each other varies by up to about 0.4 eV (0.7 in SrTiO₃). No shift of a surface species from a free molecule was checked against measurements, and such a one also has the error of the face's vacuum level. The lines are for this coverage, and include the field of the species in the other cells. In three PBEsol tests outside metals, a quarter of the coverage moved a line by 0.14 to 0.37 eV, or 14 to 27% of the species' change to the vacuum level. A line also depends on its structure: bonds 0.02 Å shorter moved one molecule's Hf 4f by 0.22 eV.", "substrate": {"about": "Its own lines are of a hole on one atom near the clean slab's middle, which is only 4 Å under its outermost atoms, moved by their initial-state shifts to the mean of that element's atoms there.", "binding_energy_eV": {"Hf 4f7/2": {"r²SCAN": 21.57, "HSE06": 21.54, "PBEsol": 21.24}, "O 1s": {"r²SCAN": 535.48, "HSE06": 535.48, "PBEsol": 535.65}}, "standard_deviation_of_those_atoms'_levels_in_r²SCAN_eV": {"Hf": 0.1, "O": 0.33}, "electronic_permittivity_in_the_slab's_middle_in_r²SCAN": 4.5, "change_of_the_vacuum_level_from_the_clean_face's_in_r²SCAN_eV": 0.55}, "lines": [{"line": "F 1s", "atom": "F1", "which_is": "F in C4F6, bonded to C, and to Hf of the surface", "atoms_like_it_with_itself": 1, "bond_lengths_ang": {"C": [1.46], "surface Hf": [2.4]}, "height_over_the_clean_face's_outermost_heavy_atom_ang": 0.9, "binding_energy_eV": {"r²SCAN": 691.69, "HSE06": 691.65, "PBEsol": 691.68}, "shifts": [{"from": "free C4F6's F bonded to C (the one at 694.79 eV in r²SCAN, 1.31 Å from its heavy neighbour)", "eV": {"r²SCAN": -3.1, "HSE06": -3.19, "PBEsol": -3.09}, "initial-state_part_in_r²SCAN_eV": -1.17, "final-state_part_in_r²SCAN_eV": -1.93}], "in_r²SCAN": {"bader_charge_without_and_with_the_hole_e": [-0.67, 0.02], "species'_gain_of_bader_electrons_with_the_hole": 0.2, "correction_for_the_hole's_images_already_included_eV": 2.48}}, {"line": "C 1s", "atom": "C2", "which_is": "C in C4F6, bonded to 2 F and C, and to Hf of the surface", "atoms_like_it_with_itself": 1, "bond_lengths_ang": {"F": [1.37, 1.46], "C": [1.49], "surface Hf": [2.39]}, "height_over_the_clean_face's_outermost_heavy_atom_ang": 0.9, "binding_energy_eV": {"r²SCAN": 293.21, "HSE06": 293.43, "PBEsol": 293.19}, "shifts": [{"from": "free C4F6's C bonded to 2 F and C", "eV": {"r²SCAN": -2.89, "HSE06": -2.84, "PBEsol": -2.77}, "initial-state_part_in_r²SCAN_eV": -1.64, "final-state_part_in_r²SCAN_eV": -1.25}], "in_r²SCAN": {"bader_charge_without_and_with_the_hole_e": [0.8, 0.14], "species'_gain_of_bader_electrons_with_the_hole": 0.27, "correction_for_the_hole's_images_already_included_eV": 2.49}}, {"line": "C 1s", "atom": "C3", "which_is": "C in C4F6, bonded to 2 F and C, and to O of the surface", "atoms_like_it_with_itself": 1, "bond_lengths_ang": {"F": [1.36, 1.37], "C": [1.52], "surface O": [1.35]}, "height_over_the_clean_face's_outermost_heavy_atom_ang": 1.4, "binding_energy_eV": {"r²SCAN": 296.46, "HSE06": 296.72, "PBEsol": 296.22}, "shifts": [{"from": "free C4F6's C bonded to 2 F and C", "eV": {"r²SCAN": 0.36, "HSE06": 0.46, "PBEsol": 0.26}, "initial-state_part_in_r²SCAN_eV": 1.09, "final-state_part_in_r²SCAN_eV": -0.73}], "in_r²SCAN": {"bader_charge_without_and_with_the_hole_e": [1.84, 0.71], "species'_gain_of_bader_electrons_with_the_hole": 0.75, "correction_for_the_hole's_images_already_included_eV": 2.55}}, {"line": "F 1s", "atom": "F4", "which_is": "F in C4F6, bonded to C", "atoms_like_it_with_itself": 1, "bond_lengths_ang": {"C": [1.37]}, "height_over_the_clean_face's_outermost_heavy_atom_ang": 1.7, "binding_energy_eV": {"r²SCAN": 691.39, "HSE06": 691.39, "PBEsol": 691.41}, "shifts": [{"from": "free C4F6's F bonded to C (the one at 694.76 eV in r²SCAN, 1.31 Å from its heavy neighbour)", "eV": {"r²SCAN": -3.38, "HSE06": -3.43, "PBEsol": -3.34}, "initial-state_part_in_r²SCAN_eV": -1.79, "final-state_part_in_r²SCAN_eV": -1.59}], "in_r²SCAN": {"bader_charge_without_and_with_the_hole_e": [-0.66, 0.05], "species'_gain_of_bader_electrons_with_the_hole": 0.19, "correction_for_the_hole's_images_already_included_eV": 2.58}}, {"line": "F 1s", "atom": "F5", "which_is": "F in C4F6, bonded to C", "atoms_like_it_with_itself": 4, "bond_lengths_ang": {"C": [1.36]}, "height_over_the_clean_face's_outermost_heavy_atom_ang": 2.0, "binding_energy_eV": {"r²SCAN": 692.1, "HSE06": 692.14, "PBEsol": 692.05}, "shifts": [{"from": "free C4F6's F bonded to C (the mean of 4 such atoms, at 694.24 eV in r²SCAN, which lie from 693.71 to 694.79)", "eV": {"r²SCAN": -2.14, "HSE06": -2.16, "PBEsol": -2.18}, "initial-state_part_in_r²SCAN_eV": -0.93, "final-state_part_in_r²SCAN_eV": -1.21}], "in_r²SCAN": {"bader_charge_without_and_with_the_hole_e": [-0.66, 0.06], "species'_gain_of_bader_electrons_with_the_hole": 0.24, "range_of_the_like_atoms'_initial-state_shifts_from_this_one_eV": [-0.04, 0.6], "correction_for_the_hole's_images_already_included_eV": 2.62}}, {"line": "C 1s", "atom": "C6", "which_is": "C in C4F6, bonded to 2 C and F", "atoms_like_it_with_itself": 2, "bond_lengths_ang": {"C": [1.34, 1.49], "F": [1.36]}, "height_over_the_clean_face's_outermost_heavy_atom_ang": 1.5, "binding_energy_eV": {"r²SCAN": 292.3, "HSE06": 292.49, "PBEsol": 292.25}, "shifts": [{"from": "free C4F6's C bonded to 2 C and F", "eV": {"r²SCAN": -1.87, "HSE06": -1.84, "PBEsol": -1.84}, "initial-state_part_in_r²SCAN_eV": -0.29, "final-state_part_in_r²SCAN_eV": -1.58}], "in_r²SCAN": {"bader_charge_without_and_with_the_hole_e": [0.55, -0.52], "species'_gain_of_bader_electrons_with_the_hole": 0.24, "correction_for_the_hole's_images_already_included_eV": 2.57}}, {"line": "Hf 4f7/2", "atom": "Hf7", "which_is": "surface Hf bonded to 6 O, and to C of the species", "atoms_like_it_with_itself": 1, "bond_lengths_ang": {"O": [2.05, 2.13, 2.13, 2.14, 2.2, 2.24], "species C": [2.39]}, "height_over_the_clean_face's_outermost_heavy_atom_ang": -1.3, "binding_energy_eV": {"r²SCAN": 21.24, "HSE06": 21.22, "PBEsol": 20.92}, "shifts": [{"from": "the substrate's own line", "eV": {"r²SCAN": -0.32, "HSE06": -0.31, "PBEsol": -0.32}, "initial-state_part_in_r²SCAN_eV": -0.33, "final-state_part_in_r²SCAN_eV": 0.01}], "in_r²SCAN": {"bader_charge_without_and_with_the_hole_e": [2.58, 2.67], "correction_for_the_hole's_images_already_included_eV": 2.24}}, {"line": "O 1s", "atom": "O8", "which_is": "surface O bonded to 2 Hf, and to C of the species", "atoms_like_it_with_itself": 1, "bond_lengths_ang": {"Hf": [2.21, 2.23], "species C": [1.35]}, "height_over_the_clean_face's_outermost_heavy_atom_ang": 0.1, "binding_energy_eV": {"r²SCAN": 537.56, "HSE06": 537.58, "PBEsol": 537.59}, "shifts": [{"from": "the substrate's own line", "eV": {"r²SCAN": 2.07, "HSE06": 2.1, "PBEsol": 1.94}, "initial-state_part_in_r²SCAN_eV": 1.06, "final-state_part_in_r²SCAN_eV": 1.01}], "in_r²SCAN": {"bader_charge_without_and_with_the_hole_e": [-1.29, -0.76], "correction_for_the_hole's_images_already_included_eV": 2.41}}, {"line": "Hf 4f7/2", "atom": "Hf9", "which_is": "surface Hf bonded to 6 O, and to F of the species", "atoms_like_it_with_itself": 1, "bond_lengths_ang": {"O": [2.03, 2.09, 2.1, 2.11, 2.23, 2.3], "species F": [2.4]}, "height_over_the_clean_face's_outermost_heavy_atom_ang": -1.2, "binding_energy_eV": {"r²SCAN": 21.88, "HSE06": 21.89, "PBEsol": 21.54}, "shifts": [{"from": "the substrate's own line", "eV": {"r²SCAN": 0.32, "HSE06": 0.35, "PBEsol": 0.3}, "initial-state_part_in_r²SCAN_eV": 0.23, "final-state_part_in_r²SCAN_eV": 0.09}], "in_r²SCAN": {"bader_charge_without_and_with_the_hole_e": [2.66, 2.79], "correction_for_the_hole's_images_already_included_eV": 2.2}}], "agreement_of_the_functionals": {"shifts_whose_sign_they_agree_on": 9, "shifts_whose_sign_they_disagree_on": 0, "their_mean_span": "0.09 eV, or 5% of the shifts' mean size"}, "clean_face's_top_atoms'_binding_energies_in_r²SCAN_eV": ["O bonded to 2 Hf, 0.0 Å deep: 534.35", "Hf bonded to 6 O, 1.4 Å deep: 21.67", "O bonded to 3 Hf, 0.5 Å deep: 535.17", "Hf bonded to 7 O, 1.4 Å deep: 21.33", "O bonded to 4 Hf, 2.2 Å deep: 535.37", "O bonded to 3 Hf, 1.0 Å deep: 535.04", "O bonded to 3 Hf, 2.5 Å deep: 535.28"], "structure": {"about": "In Å, with z along the outward normal. The atoms with lines are numbered, and the rest of the species and the slab's nearest atoms follow.", "cell_ang": [[11.87, 0.0, 0.0], [-4.945, 11.033, 0.0], [0.0, 0.0, 22.0]], "atoms": ["F1 0.00 0.00 0.00", "C2 1.36 -0.54 -0.02", "C3 1.04 2.77 0.50", "F4 1.28 -1.63 0.81", "F5 -0.15 2.45 1.09", "C6 2.23 0.48 0.63", "Hf7 1.88 -1.25 -2.24", "O8 0.87 2.90 -0.83", "Hf9 -1.24 -0.05 -2.06", "F 3.46 -0.05 0.84", "C 2.14 1.79 0.87", "F 3.23 2.40 1.33", "F 1.38 3.99 1.03", "O -1.27 -0.40 -4.06", "O -0.08 -1.81 -2.06", "O 0.71 0.60 -2.42", "O -2.46 -1.60 -1.35", "O 3.13 0.29 -3.05", "O 2.29 -3.25 -2.83", "O 3.85 -1.72 -1.53", "Hf -0.78 3.93 -1.89", "O -3.28 0.42 -2.82", "Hf 2.06 2.10 -2.53", "O 1.50 -1.35 -4.45", "O -1.85 2.10 -1.47", "O 0.31 3.19 -3.37", "O 0.63 5.51 -1.78", "O 3.80 2.10 -1.42", "Hf 4.99 0.17 -1.76", "O 2.95 4.07 -2.87", "O 0.19 -4.31 -0.92", "Hf 2.62 -3.18 -4.92", "Hf -2.96 0.48 -4.93", "Hf -4.30 -1.50 -2.33", "Hf -1.34 -3.44 -1.83", "Hf 2.80 0.21 -5.20", "Hf 4.35 -3.72 -2.06"]}, "run_times": ["the ground state of a slab in VASP, in PBEsol and then r²SCAN and then HSE06, with its answer to a field (118 atoms): 2,866 s on 16 vCPUs (AMD EPYC).", "a core hole of a slab in VASP, in PBEsol and then r²SCAN and then HSE06, 9 runs (118 atoms): 1,357 to 2,828 s each on 16 vCPUs (AMD EPYC, Intel Xeon)."]}